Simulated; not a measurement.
{"step": "CHCHO* → CCHO* + H*", "face": "Mo(321)", "about": "Part of a network of reactions for the thermal atomic layer deposition of Mo on itself. The slab was cut from the crystal at rev-vdW-DF2's lattice (a = 3.149 Å), and is 8.2 Å thick, with its lowest 45% of atoms held. It has narrow (110) terraces, between close-packed steps. In rev-vdW-DF2's tests of this slab with Cl, CO and an adatom, a finer k-mesh than the energies' moved an energy of adsorption by up to 0.02 eV (0.9%), a wider cell (where the site was the same) by 0.010 eV (0.5%), and more held layers by 0.007 eV (0.4%), where the percentages are of those energies' mean size.", "method": "Plane-wave PAW DFT in our DFT code. rev-vdW-DF2 made the structures and vibrations, from starts that learned potentials proposed, and r²SCAN+rVV10, optB88-vdW and RPBE are single points on those structures. optB88-vdW is close kin to rev-vdW-DF2, so their agreement shows little, and RPBE has no dispersion, so it binds large fragments too weakly. A star marks what is adsorbed. Each fragment is alone in its cell on a clean face, where a film that grows is crowded and rough. Energies are electronic, with no zero-point energy unless they say so. The slab is Mo66, with its lowest 30 atoms held, in a cell of 1.11 nm² by 25 Å, with a dipole correction. Its k-mesh is 2×2 shifted for structures and 3×3 for energies, which are extrapolated from a Gaussian smearing of 0.2 eV. Each energy had a search for lower electronic states. rev-vdW-DF2's also tested for a magnet, and the other methods have spin only where it found one. Wavenumbers are with the slab held still, so by the reduced mass the stretch of a bond to one of its atoms is too low, by up to about half where that atom is much the lighter. Reactants and products are each at their lowest found, and apart, from runs that aren't among those timed here. Atoms count as bonded within 1.22 times the sum of their covalent radii plus 0.1 Å, and hollows of different stacking aren't told apart.", "search": "The learned potential PET-MAD began 18 scans and 40 guesses with the bonds half made, and refined the lowest, which it also tried at 24 other places. Another learned potential climbed from 32 copies of the lowest tops. DFT tried 3 of the lowest paths, and a lower one may exist. Moves between sites and conformers are taken to be faster than the step. One calculator jumped between all these structures, which is the likely cause of any warning on its trajectory's energy.", "known_errors": ["Against 15 barriers of small molecules on Ru, Rh, Ir and NiAl, derived from measurements (three are those of functionals that match molecular beams, one of them RPBE), the mean absolute error was 0.41 eV (46% of the mean size) in rev-vdW-DF2, 0.50 (55%) in r²SCAN+rVV10, 0.35 (39%) in optB88-vdW and 0.16 (18%) in RPBE. On average rev-vdW-DF2 put the 7 from the gas 0.56 eV (77%) too low, the 5 splittings on the surface 0.29 eV (31%) too low and the 3 recombinations 0.28 eV (22%) too high. In rev-vdW-DF2, 29 differences between them of over 0.2 eV (0.87 on average) were 58% off, and 86% had the right sign. So rev-vdW-DF2 missed our pass mark (0.2 eV and 25%, with differences under 50% off and 85% right in sign). RPBE met it. Trends between faces are barely tested. No measured case had a halogen, a precursor or a large ligand, or was on Mo or a silicide.", "A random 162 steps were searched again on PET-MAD alone, about three times as hard and from another seed. In rev-vdW-DF2 its top was over 0.1 eV lower (about 14% of a typical barrier) in 24, and that much higher in 11. Only 10 of the lower ones were converged saddles that lead to the products, and those were at most 0.5 eV lower.", "As a test of the program alone, VASP made r²SCAN+rVV10 single points on the same structures for 1099 steps of smaller fragments without spin. Its barriers differed from our DFT code's by a mean 0.004 eV (0.6% of their mean size), and by at most 0.03."], "outcome": "The top is a saddle that was converged on DFT's forces, with a negative curvature along its mode. DFT relaxations from its two sides gave the structures before and after it. Those could stop at 0.05 eV/Å, so either may be a shelf and no true minimum.", "top_above_the_reactants_eV": {"rev-vdW-DF2": 0.37, "r²SCAN+rVV10": 0.36, "optB88-vdW": 0.47, "RPBE": 0.48, "range": "0.12 eV, 29% of their mean size (0.11 eV without RPBE)"}, "reaction_energy_eV": {"rev-vdW-DF2": -0.68, "r²SCAN+rVV10": -0.79, "optB88-vdW": -0.6, "RPBE": -0.55, "range": "0.24 eV, 37% of their mean size (0.19 eV without RPBE)", "signs": "agree"}, "rates": {"about": "By transition-state theory, at kT/h over the highest in free energy of the top and the two sides, with no tunnelling, diffusion or count of equivalent paths. Where two fragments meet, a constant is per site, and is to be multiplied by both coverages. The adsorbate's atoms vibrate harmonically on a rigid slab, with imaginary modes and those under 50 cm⁻¹ raised to that, which understates the entropy of what is loosely bound.", "°C": [200, 300, 400], "forward": {"rev-vdW-DF2_zero_point_change_to_the_top_eV": -0.16, "rev-vdW-DF2_prefactor_over_the_top_at_300_°C_per_s": "5.6e+12", "log10_rate_constant_per_s": {"rev-vdW-DF2": [10.4, 10.9, 11.2], "r²SCAN+rVV10": [10.5, 11.0, 11.3], "optB88-vdW": [9.4, 10.0, 10.5], "RPBE": [9.2, 9.9, 10.4], "range": [1.3, 1.1, 0.9], "range_without_RPBE": [1.1, 1.0, 0.8]}}, "backward": {"rev-vdW-DF2_zero_point_change_to_the_top_eV": -0.04, "rev-vdW-DF2_prefactor_over_the_top_at_300_°C_per_s": "9.3e+12", "log10_rate_constant_per_s": {"rev-vdW-DF2": [2.2, 4.1, 5.5], "r²SCAN+rVV10": [1.1, 3.3, 4.7], "optB88-vdW": [2.0, 3.9, 5.3], "RPBE": [2.4, 4.3, 5.6], "range": [1.3, 1.0, 0.9], "range_without_RPBE": [1.1, 0.8, 0.8]}}}, "in_rev-vdW-DF2": {"apart": {"CHCHO*": "C to 2 Mo (×2); O to 2 Mo", "CCHO*": "C to 4 Mo; C to 3 Mo; O to 2 Mo", "H*": "H to 2 Mo"}, "along_the_path": {"before": {"eV_against_the_top_on_the_structures_mesh": -0.06, "parting_C1–H2_Å": 1.21, "bonded": "C to 3 Mo; H to 1 Mo; C to 1 Mo; O to 2 Mo"}, "top": {"eV_against_the_top_on_the_structures_mesh": 0.0, "parting_C1–H2_Å": 1.43, "bonded": "C to 4 Mo; H to 1 Mo; C to 1 Mo; O to 2 Mo"}, "after": {"eV_against_the_top_on_the_structures_mesh": -0.78, "parting_C1–H2_Å": 2.71, "bonded": "C to 4 Mo; H to 3 Mo; C to 1 Mo; O to 2 Mo"}}, "at_the_top": {"bonds_to_the_slab_Å": {"C1–Mo(s)": [2.13, 2.15, 2.52, 2.69], "H2–Mo(s)": [1.86], "C3–Mo(s)": [2.23], "O5–Mo(s)": [2.08, 2.2]}, "own_bonds_Å": {"C1–C3": 1.43, "C3–H4": 1.1, "C3–O5": 1.39}, "bader_charge_e": -1.55, "bader_charges_e": {"C1": -0.71, "H2": -0.15, "C3": 0.33, "H4": 0.07, "O5": -1.08}, "work_function_eV": {"clean": 4.45, "with_it": 4.41}, "d_band_centre_of_the_bonded_atoms_when_clean_eV": -0.19, "largest_move_of_a_slab_atom_Å": 0.14, "wavenumbers_cm-1": "688i 204 237 279 377 406 477 559 647 737 992 1154 1260 1486 3032", "structure_Å": "C1 0.00 0.00 0.28; H2 0.64 1.18 0.75; C3 -0.48 -0.76 1.39; H4 0.10 -0.95 2.30; O5 -1.85 -0.96 1.55; Mo(s) 0.84 -1.65 -1.44; Mo(s) -1.22 0.24 -1.48; Mo(s) 1.74 0.76 -0.69; Mo(s) -1.15 -2.41 0.06; Mo(s) -3.27 -0.51 0.10"}}, "run_times": ["a search for a fragment's poses with the learned potential PET-MAD (71 atoms): 291 s on 16 vCPUs (AMD EPYC).", "a search for a step's saddles with the learned potential PET-MAD (71 atoms): 279 s on 16 vCPUs (Intel Xeon).", "rev-vdW-DF2 search for a saddle and its ends in our DFT code, with the learned potential PET-MAD choosing the steps (71 atoms): 619 s on 16 vCPUs (AMD EPYC).", "rev-vdW-DF2 relaxation of a slab in our DFT code (66 atoms): 29 s on 16 vCPUs (AMD EPYC).", "rev-vdW-DF2 single point on a slab in our DFT code, with a search for lower electronic states, 3 runs (66 to 71 atoms): 16 to 369 s each on 16 vCPUs (AMD EPYC).", "r²SCAN+rVV10 single point on a slab in our DFT code, with a search for lower electronic states, 2 runs (66 to 71 atoms): 117 to 564 s each on 16 vCPUs (AMD EPYC, Intel Xeon).", "optB88-vdW single point on a slab in our DFT code, with a search for lower electronic states, 2 runs (66 to 71 atoms): 36 to 56 s each on 16 vCPUs (AMD EPYC).", "RPBE single point on a slab in our DFT code, with a search for lower electronic states, 2 runs (66 to 71 atoms): 34 to 76 s each on 16 vCPUs (AMD EPYC).", "searches for saddles and their ends with a learned potential, and not DFT (71 atoms): 25 s on one shared H100.", "rev-vdW-DF2 force constants of an adsorbate by finite differences in our DFT code (71 atoms): 1,000 s on 16 vCPUs (Intel Xeon)."]}